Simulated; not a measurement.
{"step": "H in the O vacancy → the vacancy + H on a nearby anion, in a cell of charge +1", "site": "a vacancy of O", "place": "5.7 Å into the amorphous La₂O₃ from interface 1, amorphous La₂O₃ under amorphous HfO₂", "stack": "amorphous La₂O₃ on amorphous HfO₂", "series": ["the step H in the O vacancy → the vacancy + H on a nearby anion, in a cell of charge +1, at the O vacancy of amorphous La₂O₃ in a stack of amorphous La₂O₃ on amorphous HfO₂, by its depth at interface 1, amorphous La₂O₃ under amorphous HfO₂"], "model": "The clean cell has 210 atoms and is 11.0 × 11.0 Å in the plane. It repeats 13 Å of amorphous La₂O₃ and 12 Å of amorphous HfO₂, with no vacuum. The periodic stack has 13 Å of amorphous La₂O₃ and 12 Å of amorphous HfO₂, with two abrupt interfaces and no hydrogen. Both glasses were melted and quenched together, with walls to keep their cations from mixing, on the learned potential NEP89, and then annealed on the learned potential PET-MAD, while a restraint kept the layers from polarising along the normal. This one was chosen from 8 that r²SCAN relaxed, by their energies, gaps, built-in fields and odd coordinations. r²SCAN aged it by keeping whichever of 280 local disturbances lowered it, and relaxed its atoms and its period at a fixed area. It is one model of many possible local structures.", "method": "Plane-wave PAW DFT in our DFT code, with waves that fade out about a cutoff of 510 eV and end at 561, the one k-point (¼, ¼, ¼) and 0.01 eV of Gaussian smearing. A model of springs sketched routes for this step, with its possible partners and the sides from which they meet. A learned potential followed those, and proposed 4 routes. The meta-GGA r²SCAN took a single point at each one's top, and relaxed the ends of each, with all atoms free in a fixed lattice. It ran a climbing-image nudged elastic band of five inner images on 1 of them. The screened hybrid HSE06 then relaxed that route's ends and band again. The values in the double range-separated hybrid HISS are single points on HSE06's structures. A charge's periodic images are removed by this study's own solution of Komsa and Pasquarello's model for layered dielectrics. A band edge is the bulk's in the same functional, lined up by the potential in its layer. Every functional's start, top and end were solved with a search for lower electronic states. This is one step at one site of one model, and another mechanism can be lower. The energies have no vibrations, tunnelling or temperature.", "known_errors": "Against 10 measured activation energies of H₂'s reaction with dangling bonds and of the H's loss, with zero-point terms, HSE06 was 0.35 eV off on average (16% of their size). That missed our marks, but beat predicting no change between like cases. The others' mean misses were: HISS 0.36 eV (17%), r²SCAN 0.39 eV (18%). At the Si and Ge of a channel, its barriers counted from H₂ in the gas were on average 0.33 eV too low (21%), and its energies to free an H atom 0.48 eV too high (18%). Some of the measured barriers count from H₂ dissolved in the oxide, which could move that first error by 0.1 eV (6%) either way. Those are all in Si, SiGe, SiC or SiO₂, and no other material's, passivant's or step's energy was checked. In 162 cases drawn at random, a wider search from another seed found a top over 0.1 eV lower in r²SCAN for 11, by up to 1.05 eV (65% of its barrier). In 124 cases, VASP's r²SCAN barrier on the same structures differed by 0.01 eV on average (0.9%).", "notes": ["In r²SCAN an atom over 5 Å away moves by over 0.4 Å between the ends, so the energies may include a change in the stack itself.", "The two paths differ in whether La18–H211, La26–O64, La7–O66 and La28–O64 change, so some of the functionals' spread may come from that.", "In r²SCAN the end is lower with more unpaired spins than the path had, and has that state's energy, without a relaxation of its own."], "conventions": "The reaction energy is the end's less the start's. Each is this route's own local minimum, with the reactants or the products side by side, and their lowest form can lie well under it. Atoms keep their numbers in the clean stack, but for added ones and the site's own H, which follow those, and z runs across the layers. Each near atom is given in one periodic image, so a bond may cross the cell's edge. An IAO charge is an atom's charge in our DFT code's intrinsic atomic orbitals. This thin cell's gap is wider than the bulk's, so it can hold a carrier on atoms that it would leave in a thick layer.", "bonds_in_HSE06": {"broken": ["La2–H211", "La18–O66", "La18–H211", "La23–H211", "La29–H211"], "formed": ["La1–O50", "La7–O66", "O66–H211"]}, "barrier_eV": {"HSE06": 2.26, "HISS": 2.44, "r²SCAN": 2.23}, "reverse_barrier_eV": {"HSE06": 0.41, "HISS": 0.53, "r²SCAN": 0.26}, "reaction_energy_eV": {"HSE06": 1.85, "HISS": 1.92, "r²SCAN": 1.98}, "agreement_of_the_functionals": {"spread_of_the_barrier": "0.21 eV, or 9% of HSE06's barrier", "all_give_the_reaction_energy_one_sign": true}, "paths": {"HSE06": {"distance_along_it_angstrom": [0.0, 0.59, 1.26, 1.79, 2.46, 2.93, 3.54], "uncorrected_energy_eV": [0.0, 0.1, 0.39, 0.95, 2.27, 1.9, 1.86], "lengths_angstrom": {"La1–O50": [3.29, 3.3, 3.29, 3.34, 3.38, 3.28, 2.96], "La2–H211": [2.41, 2.44, 2.55, 2.66, 2.95, 3.13, 3.22], "La7–O66": [3.15, 2.88, 2.77, 2.82, 2.87, 2.86, 2.78], "La18–O66": [2.52, 2.87, 3.11, 3.07, 2.93, 3.09, 3.35], "La18–H211": [2.5, 2.51, 2.5, 2.47, 2.52, 2.69, 2.82], "La23–H211": [2.73, 2.65, 2.69, 3.05, 3.47, 3.84, 4.06], "La29–H211": [2.53, 2.77, 3.42, 3.86, 4.3, 4.56, 4.75], "O66–H211": [3.12, 3.04, 2.68, 2.16, 1.31, 1.0, 0.99]}}, "r²SCAN": {"distance_along_it_angstrom": [0.0, 0.56, 1.19, 1.81, 2.42, 2.99, 3.72], "uncorrected_energy_eV": [0.0, 0.09, 0.35, 1.06, 2.23, 2.0, 1.99], "lengths_angstrom": {"La1–O50": [3.28, 3.27, 3.25, 3.31, 3.34, 3.12, 2.98], "La2–H211": [2.4, 2.42, 2.52, 2.67, 2.96, 3.14, 3.17], "La18–O66": [2.57, 2.87, 3.1, 3.04, 2.93, 3.16, 3.24], "La18–H211": [2.49, 2.5, 2.5, 2.46, 2.52, 2.71, 2.76], "La23–H211": [2.75, 2.66, 2.73, 3.16, 3.53, 3.95, 4.0], "La26–O64": [2.83, 2.77, 2.77, 2.78, 2.78, 2.87, 3.45], "La28–O64": [3.62, 3.68, 3.68, 3.66, 3.66, 3.56, 2.96], "La29–H211": [2.54, 2.82, 3.43, 3.93, 4.34, 4.62, 4.67], "O66–H211": [3.11, 3.01, 2.68, 2.06, 1.29, 1.01, 1.0]}}}, "hydrogen's_vibrations_in_r²SCAN": {"moving_atoms_with_all_others_held": ["H211"], "harmonic_modes_per_cm": {"start": [617, 812, 1145], "top": ["1332i", 729, 1089], "end": [639, 925, 2796]}, "zero_point_energy_to_add_eV": {"barrier": {"H": -0.047, "D": -0.033}, "reverse_barrier": {"H": -0.158, "D": -0.111}, "reaction_energy": {"H": 0.111, "D": 0.078}}}, "rates": {"about": "Estimates as (kT/h) exp(−barrier/kT), with any zero-point term above, and with no entropy or tunnelling. They are for atoms that already lie as at that end, so the supply of a reactant isn't in them. A barrier under 0.15 eV has none, nor has a path with no top between its ends, or an end that is held or that lies over a dip. The isotope ratio is from the harmonic partition functions of the modes above. An error of 0.1 eV is a factor of 18 at 125 °C, and of 6 at 400 °C.", "forward at 125 °C": {"log10_per_second": {"HSE06": -15.1, "HISS": -17.4, "r²SCAN": -14.7}, "spread_in_decades": 2.7, "rate_over_that_with_D_for_every_moving_H": 1.6}, "forward at 400 °C": {"log10_per_second": {"HSE06": -3.4, "HISS": -4.8, "r²SCAN": -3.2}, "spread_in_decades": 1.6, "rate_over_that_with_D_for_every_moving_H": 1.5}, "reverse at 125 °C": {"log10_per_second": {"HSE06": 9.7, "HISS": 8.2}, "spread_in_decades": 1.5, "rate_over_that_with_D_for_every_moving_H": 4.0}, "reverse at 400 °C": {"log10_per_second": {"HSE06": 11.3, "HISS": 10.4}, "spread_in_decades": 0.9, "rate_over_that_with_D_for_every_moving_H": 2.3}}, "electrons_in_HSE06": {"gap of amorphous La₂O₃, eV": 4.72, "start": {"iao_charges": {"H211": -0.29, "La2": 1.02, "La18": 1.11, "La29": 1.0, "La23": 1.07, "O66": -0.75}, "localised orbitals over the valence edge of amorphous La₂O₃": [{"eV": -0.25, "spin": "both", "filling": 1.0, "largest_shares": {"H211": 0.16, "O38": 0.09, "O66": 0.06, "O47": 0.06}}]}, "top": {"iao_charges": {"H211": 0.06, "La2": 0.92, "La18": 0.98, "La29": 0.99, "La23": 0.99, "O66": -0.78}, "localised orbitals over the valence edge of amorphous La₂O₃": [{"eV": 2.82, "spin": "both", "filling": 1.0, "largest_shares": {"H211": 0.38, "O66": 0.15, "La2": 0.08, "La18": 0.07}}, {"eV": 4.81, "spin": "both", "filling": 0.0, "largest_shares": {"H211": 0.11, "La2": 0.07, "La29": 0.07, "La36": 0.07}}]}, "end": {"iao_charges": {"H211": 0.3, "La2": 0.83, "La18": 0.92, "La29": 0.94, "La23": 0.98, "O66": -0.78}, "localised orbitals over the valence edge of amorphous La₂O₃": [{"eV": 3.32, "spin": "down", "filling": 1.0, "largest_shares": {"H211": 0.23, "La2": 0.15, "La18": 0.11, "La29": 0.09}}, {"eV": 3.32, "spin": "up", "filling": 1.0, "largest_shares": {"H211": 0.24, "La2": 0.14, "La18": 0.1, "La23": 0.09}}, {"eV": 4.81, "spin": "up", "filling": 0.0, "largest_shares": {"La23": 0.1, "La36": 0.1, "La15": 0.08, "H211": 0.07}}]}}, "ends_in_HSE06": {"start": [{"atom": "H211", "bonds_angstrom": {"La2": 2.407, "La18": 2.498, "La29": 2.531, "La23": 2.734}, "bond_angles_degrees": [91.5, 94.7, 96.3, 102.4, 129.6, 129.6]}, {"atom": "La2", "bonds_angstrom": {"O68": 2.232, "O47": 2.291, "H211": 2.407, "O75": 2.437, "O79": 2.46, "O40": 2.981}}, {"atom": "La18", "bonds_angstrom": {"O181": 2.34, "O44": 2.351, "O56": 2.486, "H211": 2.498, "O66": 2.517, "O37": 2.801, "O38": 2.94}}, {"atom": "La29", "bonds_angstrom": {"O38": 2.276, "O39": 2.354, "O40": 2.383, "O56": 2.406, "H211": 2.531, "O67": 2.544}}, {"atom": "La23", "bonds_angstrom": {"O86": 2.283, "O38": 2.314, "O138": 2.338, "O74": 2.522, "H211": 2.734, "O44": 2.817}}, {"atom": "O66", "bonds_angstrom": {"La1": 2.291, "La36": 2.428, "La18": 2.517}, "bond_angles_degrees": [102.8, 103.3, 104.5]}], "end": [{"atom": "H211", "bonds_angstrom": {"O66": 0.987}}, {"atom": "La2", "bonds_angstrom": {"O68": 2.228, "O47": 2.346, "O75": 2.41, "O79": 2.472, "O40": 3.109}}, {"atom": "La18", "bonds_angstrom": {"O44": 2.366, "O181": 2.368, "O37": 2.449, "O56": 2.47, "O38": 2.702}}, {"atom": "La29", "bonds_angstrom": {"O38": 2.273, "O39": 2.353, "O40": 2.391, "O56": 2.482, "O67": 2.525}}, {"atom": "La23", "bonds_angstrom": {"O86": 2.293, "O38": 2.299, "O138": 2.345, "O74": 2.536, "O44": 2.972}}, {"atom": "O66", "bonds_angstrom": {"H211": 0.987, "La1": 2.408, "La36": 2.69, "La7": 2.778}, "bond_angles_degrees": [89.0, 91.8, 96.1, 99.0, 129.0, 138.4]}]}, "near_atoms_in_HSE06_angstrom": {"start": {"H211": [-0.86, 0.39, 1.57], "O66": [0.55, -0.77, -0.95], "La18": [-0.37, -2.0, 1.04], "La36": [-1.43, -0.36, -2.29], "La2": [0.65, 2.23, 1.91], "O44": [-2.15, -1.89, -0.48], "La7": [1.57, 2.15, -1.53], "O79": [-0.19, 3.15, -0.21], "O68": [2.44, 1.81, 0.66], "La23": [-3.42, 0.38, 0.61], "La1": [1.69, -2.39, -2.1], "O168": [0.02, 1.48, -3.25], "O38": [-2.88, -1.12, 2.29], "O181": [1.31, -3.47, 0.33], "La8": [3.85, -0.03, 0.14], "O56": [-0.1, -1.85, 3.51], "O184": [-0.08, -1.53, -3.95], "O70": [3.49, 1.08, -2.09], "La29": [-1.67, -0.09, 3.93], "O74": [-3.12, 2.81, 1.21], "O75": [1.47, 1.21, 3.96], "O73": [3.73, -2.26, -1.04], "O40": [-1.49, 2.29, 3.99], "O37": [-1.67, -4.14, 2.29], "La13": [-3.44, -3.78, 0.71], "O50": [3.54, -4.49, -3.82]}, "top, those over 0.1 Å from the start": {"H211": [0.0, 0.0, 0.0], "O66": [0.74, -0.53, -0.94], "La18": [-0.46, -2.19, 1.15], "O44": [-2.0, -2.17, -0.64], "O68": [2.53, 1.87, 0.69], "O38": [-2.73, -1.07, 2.24], "O56": [-0.08, -1.96, 3.58], "La13": [-3.48, -3.89, 0.66]}, "end, those over 0.1 Å from the start": {"H211": [0.57, -0.2, -0.25], "O66": [0.96, -0.47, -1.12], "La18": [-0.53, -2.32, 1.24], "O44": [-1.98, -2.0, -0.6], "La7": [1.66, 2.18, -1.57], "O79": [-0.07, 3.19, -0.24], "O68": [2.54, 1.84, 0.65], "La1": [1.8, -2.46, -2.17], "O38": [-2.74, -1.16, 2.27], "O56": [-0.08, -2.1, 3.66], "O70": [3.62, 1.16, -2.07], "La29": [-1.61, -0.16, 3.97], "La13": [-3.53, -3.95, 0.67], "O50": [3.45, -4.35, -3.73]}}, "run_times": ["r²SCAN relaxation in our DFT code (210 atoms): 86 s on 16 vCPUs (AMD EPYC).", "r²SCAN single point with a search for lower states in our DFT code, 5 runs (210 atoms): 409 to 5,209 s each on 16 vCPUs (AMD EPYC, Intel Xeon).", "sketches of the reaction's routes from a model of springs: 3 s on 2 vCPUs (Intel Xeon).", "searches for saddles and their ends with a learned potential, and not DFT (210 atoms): 33 s on one shared H100.", "r²SCAN single point in our DFT code, 4 runs (210 atoms): 71 to 99 s each on 16 vCPUs (AMD EPYC, AMD EPYC 9755, Intel Xeon 6975P-C).", "r²SCAN relaxation of a reaction's end in our DFT code, 8 runs (210 atoms): 222 to 1,208 s each on 16 vCPUs (AMD EPYC, Intel Xeon).", "r²SCAN elastic band in our DFT code (210 atoms): 1,883 s on 16 vCPUs (Intel Xeon).", "HSE06 relaxation in our DFT code (210 atoms): 26 s on one H200.", "HSE06 single point with a search for lower states in our DFT code (210 atoms): 53 s on one H200.", "HSE06 relaxation of a reaction's end in our DFT code, 2 runs (210 atoms): 1,200 to 1,289 s each on 16 vCPUs (AMD EPYC, Intel Xeon 6975P-C).", "HSE06 elastic band in our DFT code (210 atoms): 3,380 s on 32 vCPUs (AMD EPYC).", "HSE06 single point with a search for lower states in our DFT code, 4 runs (210 atoms): 1,159 to 11,720 s each on 32 vCPUs (AMD EPYC, Intel Xeon).", "HISS single point with a search for lower states in our DFT code, 4 runs (210 atoms): 1,240 to 4,801 s each on 32 vCPUs (AMD EPYC).", "HISS single point with a search for lower states in our DFT code (210 atoms): 81 s on one H200.", "r²SCAN displacements of hydrogen in our DFT code, 3 runs (210 atoms): 248 to 841 s each on 16 vCPUs (AMD EPYC, Intel Xeon, Intel Xeon 6975P-C)."]}